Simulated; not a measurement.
{"formula": "Sr4Hf3O10", "space_group": "I4/mmm", "property": "Bader charges", "method": {"name": "r²SCAN, with Bader's analysis of the density", "program": "our DFT code", "known_error": "In our tests on over 100 crystals, our DFT code's and VASP's mean charges of an element differed by 0.01 e in the median, and by about 0.3 e at most, in perchlorates, where our DFT code's match a calculation with all the electrons."}, "notes": ["A Bader charge is not an oxidation state: in a salt it's usually smaller, and in an alloy it also counts how the atoms share the space.", "Our own script averages the atoms' charges, and gives any maximum of the density on a bond between two like atoms of a non-metal or metalloid to those atoms.", "The values leave out spin–orbit coupling.", "The remaining notes are on the crystal's structure and ground state.", "The gap in r²SCAN is typically 20 to 30% too narrow, by our tests."], "caution": "The crystal's structure or ground state is in some doubt; see the notes after the results.", "structure": {"cell": {"a": 4.112, "c": 29.123}, "sites": [["Sr", "4e", 0, 0, 0.2957], ["Sr", "4e", 0, 0, 0.4303], ["Hf", "2a", 0, 0, 0], ["Hf", "4e", 0, 0, 0.1424], ["O", "4c", 0, 0.5, 0], ["O", "4e", 0, 0, 0.0708], ["O", "4e", 0, 0, 0.2132], ["O", "8g", 0, 0.5, 0.1409]], "relaxed_in": "r²SCAN", "starting_structure": "a calculated one from the Materials Cloud three-dimensional crystals database, as copied in the data set Massive Atomic Diversity"}, "values": {"mean_charges_e": {"Sr": 1.62, "Hf": 2.67, "O": -1.45}, "mean_basin_volumes_Å3": {"Sr": 17.4, "Hf": 9.5, "O": 14.8}}, "ground_state": {"method": "r²SCAN", "program": "our DFT code", "energy_above_hull_meV_per_atom": 30, "magnetic_order": "none"}, "notes_on_the_results": {"notes": ["The remaining notes are on the crystal's structure and ground state.", "Another structure of this formula, one from the Materials Project in space group Cmce, lies 20 meV per atom below the crystal."]}, "run_times": {"this_property": ["Our DFT code, r²SCAN single point with Bader charges (17 atoms, 243 k-points): 15 s on 4 vCPUs (AMD EPYC)."]}}